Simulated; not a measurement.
{"material": "amorphous Al₀.₉Sn₀.₁O₀.₉₄N₀.₄ on GaN", "family": "amorphous insulators on GaN and silicon carbide", "design": {"channel": "GaN", "host": "Al", "guest": "Sn", "share": 0.1, "nitrogen": 0.3}, "what": "one cell of amorphous Al₀.₉Sn₀.₁O₀.₉₄N₀.₄", "formula": "Al47Sn5N21O49", "method": "Quenched from the melt with the learned potential PET-MAD, which also gave the vibrations, and relaxed with its cell in r²SCAN (our DFT code). The gap with vibrations is from one snapshot, so its difference from the gap at rest is noisy. A gap is at Γ. It passes over one filled level for every 20 anions, and up to as many empty ones that are spread over fewer than ten atoms. The optical permittivity is from r²SCAN in VASP.", "check_against_measurements": {"summary": "Barriers for holes were compared with 18 photoemission values from three groups, mostly of simple oxides on GaN. A change of insulator within one group's values was 0.63 eV off, against 1.03 eV for predicting no change, but among the metal oxides alone it was hardly better than predicting no change. Barriers for electrons failed the same check (1.6 eV off, no better than no change), and oxynitrides, the interface's own dipole and the other properties are unchecked.", "properties": {"barrier for holes": {"bar": "missed, with an error in a change of 0.63 eV, where 0.5 was allowed and predicting no change gives 1.03", "least_change_taken_as_resolved": "0.65 eV"}}, "failed": {"barrier for electrons": "an error in a change of 1.63 eV, against a bar of 0.50 and 1.60 for predicting no change"}}, "known_limit": "Against 12 measured cases on GaN and SiC, ten of this method's conduction edges were within about 0.8 eV, as often high as low. MgO's was about 3 eV too low, and that of an oxide of Al and Ti 1.5 eV too high. So a change in the barrier for electrons between insulators was no better than predicting none.", "caveats": ["By our own rule, a cell is partly crystallised if its cations' strongest Bragg peak is over half a perfect crystal's. Glassy ones have 0.15 to 0.4 of it, and some lie between.", "The hybrid's gaps of these glasses can miss those of real films by about 2 eV either way. Silica's is 9.9 eV against a measured 8.9 (Afanas'ev and Stesmans, 2000), and MgO's barriers on GaN are 2.3 eV for holes and 0.1 for electrons, against a measured 1.2 and 2.8 (Supardan and colleagues, 2019)."], "quench_ps": 13.8, "partly_crystallised": false, "gap_ev": {"r2scan": 2.217, "hse06": 3.139, "dielectric_dependent_pbe0": 4.279, "dielectric_dependent_pbe0_with_vibrations": 4.395}, "cations": {"Al": {"anions_around": 4.277, "median_bond_angstrom": 1.829}, "Sn": {"anions_around": 4.6, "median_bond_angstrom": 2.09}}, "largest_force_left_ev_angstrom": 0.021, "structure_from_learned_potential": {"lattice_angstrom": [[11.404, 0.0, 0.0], [0.0, 11.404, 0.0], [0.0, 0.0, 11.404]], "sites_fractional": [["Al", 0.6975, 0.3222, 0.4223], ["O", 0.902, 0.8245, 0.1543], ["O", 0.0549, 0.3229, 0.8618], ["O", 0.5845, 0.2109, 0.4526], ["Al", 0.0047, 0.1661, 0.8231], ["Al", 0.7921, 0.4494, 0.6068], ["O", 0.1772, 0.8105, 0.1032], ["Al", 0.6181, 0.0915, 0.7168], ["Al", 0.797, 0.94, 0.1198], ["Al", 0.2985, 0.8403, 0.0033], ["Al", 0.6462, 0.9, 0.8836], ["O", 0.876, 0.0575, 0.1895], ["N", 0.3578, 0.4539, 0.2127], ["O", 0.3858, 0.0794, 0.4703], ["Sn", 0.3732, 0.6994, 0.5064], ["Al", 0.6711, 0.5732, 0.2364], ["Al", 0.5332, 0.8811, 0.1047], ["N", 0.7227, 0.6065, 0.9098], ["Al", 0.0525, 0.3471, 0.6714], ["Al", 0.4107, 0.8736, 0.7414], ["N", 0.1084, 0.8962, 0.3164], ["Al", 0.8218, 0.5416, 0.0201], ["N", 0.0492, 0.3602, 0.507], ["N", 0.9562, 0.0944, 0.4444], ["N", 0.2656, 0.0018, 0.9558], ["O", 0.7226, 0.8179, 0.5148], ["O", 0.8175, 0.5836, 0.1638], ["Sn", 0.2012, 0.3825, 0.1474], ["O", 0.0676, 0.0277, 0.7866], ["N", 0.3257, 0.7891, 0.8547], ["Sn", 0.4231, 0.0784, 0.8961], ["O", 0.7312, 0.0451, 0.634], ["O", 0.699, 0.1803, 0.1024], ["Al", 0.3048, 0.9864, 0.5702], ["O", 0.1888, 0.1648, 0.3546], ["O", 0.6555, 0.1731, 0.843], ["O", 0.3931, 0.8194, 0.1273], ["O", 0.148, 0.2095, 0.1122], ["O", 0.9349, 0.9009, 0.626], ["Al", 0.1923, 0.9415, 0.8127], ["Al", 0.6684, 0.4477, 0.8965], ["O", 0.3466, 0.5293, 0.4638], ["N", 0.5153, 0.0274, 0.0385], ["Al", 0.3152, 0.4496, 0.6026], ["Al", 0.862, 0.703, 0.2503], ["Al", 0.7692, 0.3105, 0.169], ["Sn", 0.4899, 0.3527, 0.2555], ["Al", 0.0196, 0.038, 0.6247], ["Al", 0.7512, 0.1377, 0.9574], ["Al", 0.6609, 0.8579, 0.3523], ["N", 0.146, 0.4473, 0.3135], ["O", 0.5193, 0.4941, 0.9313], ["O", 0.1349, 0.5752, 0.8254], ["O", 0.2875, 0.0064, 0.2134], ["Al", 0.1792, 0.4238, 0.8561], ["O", 0.7904, 0.242, 0.3172], ["N", 0.3193, 0.3139, 0.5043], ["Al", 0.0134, 0.7662, 0.6492], ["Al", 0.7767, 0.9041, 0.6276], ["O", 0.6593, 0.3966, 0.7526], ["O", 0.956, 0.5053, 0.9539], ["O", 0.6691, 0.8828, 0.182], ["O", 0.1329, 0.8084, 0.739], ["Al", 0.5465, 0.156, 0.1187], ["Al", 0.4181, 0.3824, 0.9789], ["O", 0.9992, 0.6668, 0.3084], ["Al", 0.3335, 0.1085, 0.3201], ["Al", 0.0964, 0.0367, 0.3963], ["N", 0.0728, 0.6792, 0.5287], ["O", 0.7118, 0.5969, 0.6577], ["O", 0.5457, 0.6453, 0.527], ["O", 0.5083, 0.1892, 0.6619], ["Al", 0.5653, 0.069, 0.3758], ["O", 0.4946, 0.2981, 0.0808], ["Al", 0.9795, 0.1504, 0.1008], ["O", 0.7138, 0.0126, 0.3673], ["Al", 0.9213, 0.3397, 0.9754], ["Al", 0.8377, 0.0966, 0.3371], ["N", 0.7182, 0.6987, 0.3316], ["Al", 0.1827, 0.3134, 0.4221], ["Al", 0.1108, 0.7512, 0.3885], ["O", 0.5696, 0.6161, 0.1354], ["O", 0.575, 0.7943, 0.9731], ["Al", 0.2732, 0.8406, 0.2351], ["O", 0.6467, 0.4361, 0.52], ["Al", 0.7651, 0.6824, 0.7769], ["Al", 0.5694, 0.5197, 0.6179], ["O", 0.8422, 0.5505, 0.4893], ["Al", 0.443, 0.2211, 0.5242], ["N", 0.6592, 0.4111, 0.2733], ["Al", 0.9826, 0.5568, 0.8093], ["O", 0.4295, 0.2643, 0.8671], ["N", 0.2634, 0.4148, 0.9849], ["N", 0.3792, 0.849, 0.5883], ["O", 0.1535, 0.0043, 0.5417], ["Al", 0.0497, 0.88, 0.1661], ["O", 0.7274, 0.8308, 0.7654], ["O", 0.2011, 0.3923, 0.7052], ["Al", 0.9391, 0.235, 0.5189], ["O", 0.3082, 0.0095, 0.7267], ["O", 0.4549, 0.4322, 0.6769], ["O", 0.9203, 0.6866, 0.7545], ["N", 0.9923, 0.1954, 0.6669], ["Al", 0.2329, 0.6875, 0.768], ["N", 0.5319, 0.9713, 0.7905], ["O", 0.3073, 0.6094, 0.6584], ["N", 0.4753, 0.165, 0.2648], ["Al", 0.5793, 0.6385, 0.989], ["O", 0.7553, 0.9752, 0.9719], ["O", 0.8087, 0.3092, 0.5367], ["Al", 0.5264, 0.3121, 0.7524], ["O", 0.0609, 0.0127, 0.0881], ["Sn", 0.013, 0.5293, 0.4397], ["O", 0.9326, 0.3013, 0.1341], ["Al", 0.2845, 0.5458, 0.3236], ["O", 0.5177, 0.9204, 0.354], ["Al", 0.2064, 0.0655, 0.0906], ["Al", 0.7118, 0.6624, 0.4924], ["N", 0.7641, 0.3889, 0.0103], ["O", 0.93, 0.4518, 0.7049], ["N", 0.9086, 0.1737, 0.9491], ["N", 0.2705, 0.7123, 0.3424]]}, "structure_after_r2scan": {"lattice_angstrom": [[11.443, -0.15, 0.147], [-0.15, 11.153, 0.071], [0.147, 0.071, 11.576]], "sites_fractional": [["Al", 0.6962, 0.3221, 0.4218], ["O", 0.9026, 0.8228, 0.1561], ["O", 0.0533, 0.3242, 0.8615], ["O", 0.5818, 0.2075, 0.4503], ["Al", 0.0034, 0.1654, 0.8291], ["Al", 0.782, 0.443, 0.6155], ["O", 0.1755, 0.8098, 0.1064], ["Al", 0.6227, 0.0976, 0.7156], ["Al", 0.7959, 0.9352, 0.1212], ["Al", 0.2965, 0.8391, 0.0028], ["Al", 0.6464, 0.9038, 0.881], ["O", 0.8738, 0.0566, 0.1894], ["N", 0.3586, 0.4536, 0.2139], ["O", 0.3842, 0.0776, 0.4678], ["Sn", 0.3775, 0.7094, 0.4974], ["Al", 0.6713, 0.5737, 0.2346], ["Al", 0.5348, 0.8717, 0.0979], ["N", 0.7266, 0.6053, 0.9081], ["Al", 0.0509, 0.3464, 0.6747], ["Al", 0.4086, 0.8796, 0.7385], ["N", 0.1058, 0.8983, 0.3172], ["Al", 0.822, 0.5432, 0.0187], ["N", 0.0499, 0.3574, 0.5128], ["N", 0.9519, 0.0991, 0.4373], ["N", 0.2693, 0.0059, 0.9578], ["O", 0.7364, 0.8197, 0.5114], ["O", 0.8191, 0.5805, 0.1619], ["Sn", 0.2008, 0.3875, 0.1498], ["O", 0.0745, 0.0296, 0.7961], ["N", 0.315, 0.7963, 0.8518], ["Sn", 0.4292, 0.0788, 0.8974], ["O", 0.7296, 0.0507, 0.6259], ["O", 0.6973, 0.1776, 0.1055], ["Al", 0.299, 0.9898, 0.5732], ["O", 0.1917, 0.165, 0.3566], ["O", 0.6654, 0.1626, 0.846], ["O", 0.391, 0.8149, 0.1224], ["O", 0.1491, 0.2131, 0.1164], ["O", 0.9358, 0.9042, 0.6315], ["Al", 0.1974, 0.9404, 0.8173], ["Al", 0.6737, 0.4407, 0.8957], ["O", 0.3526, 0.5333, 0.4613], ["N", 0.522, 0.022, 0.0324], ["Al", 0.3151, 0.4533, 0.6025], ["Al", 0.8668, 0.6972, 0.2511], ["Al", 0.769, 0.311, 0.169], ["Sn", 0.489, 0.3497, 0.2513], ["Al", 0.0284, 0.0355, 0.6427], ["Al", 0.752, 0.1329, 0.9632], ["Al", 0.6612, 0.8539, 0.3506], ["N", 0.148, 0.4469, 0.318], ["O", 0.5242, 0.4894, 0.9308], ["O", 0.1325, 0.5767, 0.8204], ["O", 0.2886, 0.0079, 0.2106], ["Al", 0.1799, 0.426, 0.8559], ["O", 0.7896, 0.247, 0.3152], ["N", 0.3192, 0.3128, 0.5101], ["Al", 0.0131, 0.7675, 0.6473], ["Al", 0.7791, 0.9095, 0.6241], ["O", 0.6665, 0.3895, 0.7531], ["O", 0.9562, 0.5082, 0.9531], ["O", 0.6634, 0.8781, 0.1816], ["O", 0.1313, 0.813, 0.7331], ["Al", 0.5455, 0.1492, 0.1194], ["Al", 0.4163, 0.3792, 0.9783], ["O", 1.0, 0.6617, 0.3111], ["Al", 0.3321, 0.1068, 0.3206], ["Al", 0.0903, 0.0377, 0.4], ["N", 0.072, 0.6807, 0.5285], ["O", 0.7043, 0.5998, 0.6569], ["O", 0.5494, 0.6575, 0.516], ["O", 0.5127, 0.1952, 0.6612], ["Al", 0.56, 0.0624, 0.3783], ["O", 0.4852, 0.29, 0.0799], ["Al", 0.9802, 0.1512, 0.1026], ["O", 0.709, 0.0123, 0.3622], ["Al", 0.9218, 0.3406, 0.9772], ["Al", 0.8357, 0.0996, 0.3345], ["N", 0.7228, 0.6962, 0.3307], ["Al", 0.1842, 0.3117, 0.4271], ["Al", 0.1106, 0.7512, 0.3884], ["O", 0.5754, 0.6172, 0.1329], ["O", 0.5724, 0.7896, 0.9658], ["Al", 0.2734, 0.841, 0.2308], ["O", 0.6422, 0.4351, 0.5212], ["Al", 0.7638, 0.6841, 0.7733], ["Al", 0.5643, 0.532, 0.6049], ["O", 0.8414, 0.5488, 0.4964], ["Al", 0.4435, 0.2207, 0.5256], ["N", 0.6555, 0.4102, 0.2732], ["Al", 0.9801, 0.5556, 0.8078], ["O", 0.4331, 0.2658, 0.8649], ["N", 0.2629, 0.4175, 0.9845], ["N", 0.3727, 0.8518, 0.5911], ["O", 0.1495, 0.008, 0.5439], ["Al", 0.0494, 0.8805, 0.1698], ["O", 0.7274, 0.8353, 0.7625], ["O", 0.2014, 0.3915, 0.7066], ["Al", 0.933, 0.2292, 0.5267], ["O", 0.3086, 0.0158, 0.7253], ["O", 0.4552, 0.4435, 0.6768], ["O", 0.9183, 0.6853, 0.7509], ["N", 0.9861, 0.1907, 0.6734], ["Al", 0.2301, 0.6921, 0.7587], ["N", 0.532, 0.9726, 0.7884], ["O", 0.3066, 0.613, 0.6529], ["N", 0.4771, 0.1578, 0.2651], ["Al", 0.5838, 0.6332, 0.9872], ["O", 0.7577, 0.9673, 0.9748], ["O", 0.8041, 0.3069, 0.5367], ["Al", 0.5228, 0.3227, 0.7463], ["O", 0.0625, 0.0138, 0.0891], ["Sn", 0.0116, 0.5263, 0.4459], ["O", 0.9344, 0.3052, 0.1329], ["Al", 0.2873, 0.5463, 0.3255], ["O", 0.5162, 0.9063, 0.3666], ["Al", 0.2081, 0.0689, 0.0909], ["Al", 0.722, 0.6634, 0.4893], ["N", 0.764, 0.3863, 0.0112], ["O", 0.9259, 0.4481, 0.7073], ["N", 0.9092, 0.1712, 0.9556], ["N", 0.2709, 0.716, 0.3416]]}, "run_times": ["r²SCAN and HSE06 on the channel's crystal in our DFT code (4 atoms): 11 s on 16 vCPUs (Intel Xeon).", "melt, quench and vibrations of the glass with PET-MAD, 6 runs (122 atoms): 2,709 to 3,276 s each on 4 vCPUs (AMD EPYC).", "r²SCAN relaxation of the glass in our DFT code, with no result: 1,036 s on 16 vCPUs (AMD EPYC).", "r²SCAN relaxation of the glass in our DFT code, 5 runs (122 atoms): 133 to 293 s each on 16 vCPUs (AMD EPYC, Intel Xeon).", "levels of the glass in our DFT code, once with HSE06 and twice with dielectric-dependent PBE0, 5 runs (122 atoms): 139 to 226 s each on 16 vCPUs (AMD EPYC).", "melt and quench of the insulator on the channel with PET-MAD, 10 runs (312 atoms): 953 to 3,172 s each on 16 vCPUs (AMD EPYC, Intel Xeon).", "r²SCAN relaxation of the stack in our DFT code, 10 runs (402 atoms): 308 to 864 s each on 16 vCPUs (AMD EPYC, Intel Xeon)."]}